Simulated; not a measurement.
{"formula": "AgFeMo2O8", "space_group": "C2/c", "property": "electric field gradients and quadrupole couplings", "method": {"name": "r²SCAN+U (U = 2.5 eV on Fe and 2.7 eV on Mo)", "program": "dft", "known_error": "In our tests on 74 crystals, none a known magnet or with a U, 83 quadrupole couplings lay typically 10% from the measured ones, but small ones can be far off, and in four salts with nearly degenerate d orbitals Fe's Mössbauer splittings were mostly 1.6 to 3 times too large."}, "notes": ["The gradients are for atoms at rest. Vzz is the tensor's principal value of largest size. A coupling is the size of eQVzz/h, for the isotope's tabulated quadrupole moment Q (Stone, IAEA, INDC(NDS)-0833, 2021). A site's number counts its element's sites in the structure's order.", "The gradients are those of the magnetic state, whose order, uneven filling of the orbitals or slight distortion can give a site a gradient or an asymmetry that the structure's symmetry forbids. Where it makes a site's atoms differ, the largest is given. An NQR line leaves out the hyperfine field of that order, which would split it.", "The remaining notes are on the crystal's structure and ground state.", "In our tests on oxides, the gap in r²SCAN with a U missed measured ones by 0.5 eV on average, and was about as often too wide as too narrow.", "r²SCAN+U can choose the wrong magnetic order, or give one to a crystal that really has none."], "caution": "Some of these results are doubtful; see the notes after them.", "structure": {"cell": {"a": 9.909, "b": 5.229, "c": 13.75, "beta": 90.06}, "sites": [["Ag", "4e", 0, 0.0773, 0.25], ["Fe", "4a", 0, 0, 0], ["Mo", "8f", 0.1757, 0.4627, 0.8825], ["O", "8f", 0.0723, 0.1779, 0.8807], ["O", "8f", 0.1034, 0.3168, 0.4642], ["O", "8f", 0.156, 0.1125, 0.0792], ["O", "8f", 0.1745, 0.3938, 0.2693]], "relaxed_in": "r²SCAN+U (U = 2.5 eV on Fe and 2.7 eV on Mo)", "starting_structure": "a guess, made by putting other elements into another crystal's structure, and relaxing or resizing it with learned potentials"}, "values": {"sites": {"Ag": {"Vzz_1e21_V_per_m2": 4.35, "asymmetry": 0.55}, "Fe": {"Vzz_1e21_V_per_m2": -1.41, "asymmetry": 0.79}, "Mo": {"Vzz_1e21_V_per_m2": 4.55, "asymmetry": 0.31, "isotope": "95Mo", "quadrupole_coupling_size_MHz": 2.42, "highest_NQR_line_MHz": 0.712}, "O1": {"Vzz_1e21_V_per_m2": -3.61, "asymmetry": 0.81, "Vzz_axis": "at 86° to its shortest bond (to Mo)", "isotope": "17O", "quadrupole_coupling_size_MHz": 2.24, "highest_NQR_line_MHz": 0.61}, "O2": {"Vzz_1e21_V_per_m2": 3.98, "asymmetry": 0.46, "Vzz_axis": "towards a neighbouring Mo", "isotope": "17O", "quadrupole_coupling_size_MHz": 2.47, "highest_NQR_line_MHz": 0.712}, "O3": {"Vzz_1e21_V_per_m2": 4.21, "asymmetry": 0.14, "Vzz_axis": "at 15° to its shortest bond (to Mo)", "isotope": "17O", "quadrupole_coupling_size_MHz": 2.6, "highest_NQR_line_MHz": 0.778}, "O4": {"Vzz_1e21_V_per_m2": 1.61, "asymmetry": 0.6, "Vzz_axis": "at 46° to its shortest bond (to Mo)", "isotope": "17O", "quadrupole_coupling_size_MHz": 0.997, "highest_NQR_line_MHz": 0.282}}}, "ground_state": {"method": "r²SCAN+U", "program": "dft", "energy_above_hull_meV_per_atom": 8, "magnetic_order": "antiferromagnetic"}, "notes_on_the_results": {"notes": ["By Löwdin's projections, O1's p orbital along the axis of Vzz holds 1.71 electrons, and the two across it 1.63 each on average; O2's p orbital along the axis of Vzz holds 1.56 electrons, and the two across it 1.67 each on average; O3's p orbital along the axis of Vzz holds 1.57 electrons, and the two across it 1.69 each on average. These counts move charge from anions to cations, so they compare only between sites with like neighbours, and to about 0.03 electron. In our tests an imbalance of under 0.2 electron followed the gradient poorly.", "Where the asymmetry is near 1, Vzz's sign and axis say little.", "The remaining notes are on the crystal's structure and ground state.", "The crystal lies 8 meV per atom above another structure of this formula, one from the Materials Project in space group P2/c."]}, "run_times": {"this_property": ["r²SCAN+U single point with electric field gradients (96 atoms, 32 k-points, spin-polarised): 4.7 min on 16 vCPUs (AMD EPYC).", "r²SCAN+U single point (96 atoms, 32 k-points, spin-polarised): 3.4 min on 32 vCPUs (AMD EPYC).", "Together these used 3.0 vCPU-hours."]}}